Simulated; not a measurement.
{"formula": "CaIrInSn", "space_group": "C2/m", "property": "Mössbauer parameters", "of": {"nucleus": "119Sn"}, "method": {"name": "r²SCAN", "program": "dft", "known_error": "In our tests its isomer shifts missed 27 measured ones by 0.12 mm/s on average, and its splittings were typically a quarter off, and too large for tin(II)."}, "notes": ["The parameters are for atoms at rest. Velocities are for the γ ray of 23.87 keV. The splitting has the sign of eQVzz, for the excited level's tabulated quadrupole moment Q of −132 mb (Stone, IAEA, INDC(NDS)-0833, 2021).", "The isomer shift is against CaSnO₃ or SnO₂, from the density at the nucleus by a straight line that is fitted to the measured shifts of 27 sites. How well it ranks similar crystals hasn't been tested.", "Spin–orbit coupling is left out, which can move the gradients at and beside Ir, In and Sn. In our tests it moved some heavy elements' by next to nothing, and Bi's in Bi₂Se₃ by over half."], "structure": {"cell": {"a": 10.689, "b": 4.369, "c": 7.664, "beta": 90.6}, "sites": [["Ca", "4i", 0.0669, 0, 0.2513], ["Ir", "4i", 0.2132, 0, 0.7388], ["In", "4i", 0.3514, 0, 0.0459], ["Sn", "4i", 0.3545, 0, 0.4464]], "relaxed_in": "r²SCAN", "starting_structure": "a calculated one from the Open Quantum Materials Database"}, "values": {"sites": {"Sn": {"isomer_shift_mm_per_s": 1.75, "quadrupole_splitting_mm_per_s": -1.22, "Vzz_1e21_V_per_m2": 14.6, "asymmetry": 0.24, "Vzz_axis": "along a"}}}, "ground_state": {"method": "r²SCAN", "program": "dft", "energy_above_hull_meV_per_atom": 0, "magnetic_order": "none"}, "notes_on_the_results": {"notes": ["By Löwdin's projections, Sn's valence shell holds 1.37 s and 2.76 p electrons, of which the p orbital along the axis of Vzz holds 0.84 electrons, and the two across it 0.96 each on average. These counts move charge from anions to cations, so they compare only between sites with like neighbours, and to about 0.03 electron. In our tests an imbalance of under 0.2 electron followed the gradient poorly. In a few test crystals an s electron was worth about +3.6 mm/s of shift, and a p electron −0.4."]}, "run_times": {"this_property": ["r²SCAN single point with electric field gradients, 2 runs (8 atoms): 24 s (1,080 k-points) and 44 s (2,240 k-points) on 16 vCPUs (Intel Xeon).", "r²SCAN single point (8 atoms, 540 k-points): 19 s on 16 vCPUs (Intel Xeon).", "Together these used 23 vCPU-minutes."]}}